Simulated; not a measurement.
{"formula": "RhSbAs", "space_group": "P2_1/c", "property": "self-trapping of a carrier as a small polaron", "of": {"carrier": "electron"}, "method": {"name": "r²SCAN supercell at one k-point, searched from several distortions in PBEsol, with the carrier's self-interaction avoided by taking its energy from an orbital of the distorted, neutral cell and its forces from a run with a twentieth of it", "program": "VASP 6.6.1, with our DFT code for the permittivities", "known_error": "In 34 cases in oxides and halides, of which only three were free holes, it agreed with measurement on whether a carrier traps itself."}, "notes": ["A starting distortion around a single atom was calculated for Rh and Sb, and for no other element.", "The values leave out spin–orbit coupling."], "caution": "The crystal's structure or ground state is in some doubt; see the notes after the results.", "structure": {"cell": {"a": 6.384, "b": 6.352, "c": 6.433, "beta": 114.83}, "sites": [["Rh", "4e", 0.2152, 0.008, 0.2062], ["Sb", "4e", 0.3445, 0.6285, 0.134], ["As", "4e", 0.1524, 0.1368, 0.8252]], "relaxed_in": "r²SCAN", "starting_structure": "a calculated one from the Materials Project"}, "values": {"trapping_energy_eV": 0.0}, "ground_state": {"method": "r²SCAN", "program": "our DFT code", "energy_above_hull_meV_per_atom": 0, "magnetic_order": "none"}, "notes_on_the_results": {"notes": ["The supercell has 72 atoms, and its images lie 11.7 Å apart. In that cell, at one mean-value k-point, away from Γ, VASP relaxed five starting distortions with PBEsol, in which none bound the electron, and then the likeliest of them with r²SCAN. In r²SCAN, at that k-point, the undistorted cell's lowest empty orbital is 70% on Rh, 20% on As and 10% on Sb, counting only what lies within spheres about the atoms, which would miss much of it if it is s-like.", "No self-trapped electron was found. From the likeliest starting structure it spread too far to count as localised in both functionals, even when the forces that it exerts on the atoms were artificially increased. So the trapping energy is given as 0. A large polaron, wider than the cell, isn't ruled out.", "The remaining notes are on the crystal's structure and ground state.", "In r²SCAN, a gap as narrow as this crystal's is often half the real one, or less."]}, "run_times": {"this_property": ["Our DFT code, r²SCAN single point (12 atoms, 40 k-points): 6 s on 4 vCPUs (AMD EPYC 9R45).", "Our DFT code, r²SCAN DFPT permittivity and Born charges with their ground state (12 atoms, 36 k-points): 2.7 min on 16 vCPUs (AMD EPYC).", "Our DFT code, r²SCAN DFPT Γ-point phonons with their ground state (12 atoms, 36 k-points): 12 min on 16 vCPUs (AMD EPYC)."]}}